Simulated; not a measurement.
{"formula": "Cu2SnSe2S", "space_group": "Cmc2_1", "property": "electric field gradients and quadrupole couplings", "method": {"name": "r²SCAN", "program": "dft", "known_error": "In our tests on 74 crystals, 83 quadrupole couplings of various elements lay typically 10% from the measured ones, and within 25% four times in five, though small ones can be far off."}, "notes": ["The gradients are for atoms at rest. Vzz is the tensor's principal value of largest size. A coupling is the size of eQVzz/h, for the isotope's tabulated quadrupole moment Q (Stone, IAEA, INDC(NDS)-0833, 2021).", "Spin–orbit coupling is left out, which can move the gradients at and beside Sn. In our tests it moved some heavy elements' by next to nothing, and Bi's in Bi₂Se₃ by over half.", "The remaining notes are on the crystal's structure and ground state.", "r²SCAN puts Cu's and Ag's filled d levels too high, so such a compound's gap is typically 0.6 to 1.1 eV too narrow, and can close."], "caution": "Some of these results are doubtful; see the notes after them.", "structure": {"cell": {"a": 11.882, "b": 6.837, "c": 6.547}, "sites": [["Cu", "8b", 0.159, 0.1734, 0], ["Sn", "4a", 0, 0.3231, 0.5046], ["Se", "8b", 0.1769, 0.1563, 0.6335], ["S", "4a", 0, 0.3218, 0.115]], "relaxed_in": "r²SCAN", "starting_structure": "a calculated one from the Alexandria database"}, "values": {"sites": {"Cu": {"Vzz_1e21_V_per_m2": 1.39, "asymmetry": 0.24, "Vzz_axis": "towards a neighbouring S", "isotope": "63Cu", "quadrupole_coupling_size_MHz": 7.42, "highest_NQR_line_MHz": 3.74}, "Sn": {"Vzz_1e21_V_per_m2": -11.9, "asymmetry": 0.68}, "Se": {"Vzz_1e21_V_per_m2": 30.2, "asymmetry": 0.05}, "S": {"Vzz_1e21_V_per_m2": -9.88, "asymmetry": 0.72, "isotope": "33S", "quadrupole_coupling_size_MHz": 16.6, "highest_NQR_line_MHz": 8.98}}}, "ground_state": {"method": "r²SCAN", "program": "dft", "energy_above_hull_meV_per_atom": 40, "magnetic_order": "none"}, "notes_on_the_results": {"notes": ["By Löwdin's projections, Cu's d orbitals hold 9.79 electrons, and dxy + dx²−y² − (dxz + dyz)/2 − dz² is +0.04, with z along the axis of Vzz. These counts move charge from anions to cations, so they compare only between sites with like neighbours, and to about 0.03 electron. A positive imbalance makes Vzz more positive, but uneven p orbitals, which aren't counted, often outweigh it.", "At Sn, Se and S, a coarser mesh of k-points may change the gradient by up to a quarter, or by 0.04 × 10²¹ V/m² where it is small."]}, "run_times": {"this_property": ["r²SCAN single point with electric field gradients, 2 runs (12 atoms): 14 s (360 k-points) and 30 s (720 k-points) on 16 vCPUs (AMD EPYC).", "r²SCAN single point (12 atoms, 360 k-points): 23 s on 16 vCPUs (AMD EPYC).", "Together these used 18 vCPU-minutes."]}}